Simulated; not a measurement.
{"formula": "FeNbF6", "space_group": "P-1", "property": "lattice thermal conductivity", "of": {"temperature_K": 300}, "method": {"name": "the phonons' Boltzmann equation by relaxation times, with three-phonon and isotope scattering but none by spins, and wave-like tunnelling between branches, on forces from r²SCAN+U", "program": "The DFT code and phono3py 4.13, with our own scripts for the force constants", "known_error": "In our tests near 300 K, some in PBEsol, crystals that were too anharmonic for this method or had imaginary modes came out at 0.3 to 4 times the measured value."}, "notes": ["Those differ slightly, which adds to the error of any difference between the runs, and can by itself fail a check.", "The forces are those of the ferrimagnetic state that was calculated, at 0 K. Heat that the spins carry is left out, and so is their scattering of phonons. That scattering would lower the lattice's part, above all where the spins are disordered. In our test at 300 K, MnF₂, MnO and MnTe, and NiO and Fe₂O₃ with a U, came out at 0.7 to 1.4 times their measured conductivities, but Cr₂O₃ at 3.4 times.", "An element's sites are numbered in the order in which the structure lists them.", "Wavevectors q are in the reciprocal axes of the conventional cell.", "The remaining notes are on the crystal's structure and ground state.", "A non-collinear magnetic order, of which none was calculated, may be lower.", "r²SCAN+U can choose the wrong magnetic order, or give one to a crystal that really has none.", "With a U, an order of the d orbitals can distort a crystal far more than it really does."], "caution": "Some of these results are doubtful; see the notes after them.", "values": {"conductivity_W_per_m_K": null}, "structure": {"cell": {"a": 5.168, "b": 5.205, "c": 5.568, "alpha": 63.75, "beta": 65, "gamma": 62}, "sites": [["Fe", "1a", 0, 0, 0], ["Nb", "1h", 0.5, 0.5, 0.5], ["F", "2i", 0.1435, 0.3745, 0.7379], ["F", "2i", 0.2533, 0.8702, 0.2515], ["F", "2i", 0.3665, 0.7384, 0.7497]], "relaxed_in": "r²SCAN+U (U = 2.5 eV on Fe)", "starting_structure": "a calculated one from the Materials Project"}, "ground_state": {"method": "r²SCAN+U", "program": "dft", "energy_above_hull_meV_per_atom": 2, "magnetic_order": "ferrimagnetic"}, "notes_on_the_results": {"notes": ["The conductivity isn't settled, since the fitted force constants give imaginary phonons, among them one of 10i cm⁻¹ at q = (1/6, 1/6, 1/12) (in the Brillouin zone of P-1), moving the atoms mostly along c, with 45% of its kinetic energy on F (16% on F1 and 15% on F3), 34% on Nb and 21% on Fe, which may be the fit's error or a real instability.", "With the imaginary modes simply left out, phono3py gives 2.7 W/(m K) at 300 K, as a mean over directions, with principal values from 2.2 to 3.4. That is by relaxation times and tunnelling, and without four-phonon scattering. It may be far off, and counts as no value. In our test in DFT, five real crystals with modes of up to 110i cm⁻¹ came out at 0.3 to 1.9 times their measured conductivities.", "A separate calculation of its harmonic spectrum, by frozen waves, found no imaginary mode at its own wavevectors.", "The remaining notes are on the crystal's structure and ground state.", "The crystal's relaxation began in space group R-3 with 8 atoms in the primitive cell, and didn't keep that symmetry.", "The crystal has moments on Nb, which has no U, and in our tests on such compounds the gap in r²SCAN+U was typically a third of HSE06's."]}, "run_times": {"this_property": ["Drawing of randomly displaced supercells: 2 s on 4 vCPUs (AMD EPYC).", "r²SCAN+U single point, 173 runs (spin-polarised): from 17 s (24 atoms, 18 k-points) to 2.6 min (40 atoms, 12 k-points) on 16 vCPUs (AMD EPYC), summing to 2.3 h.", "r²SCAN+U single point, 4 runs (32 atoms, 9 k-points, spin-polarised): 68 s to 2.0 min each on 4 vCPUs (AMD EPYC), summing to 6.2 min.", "r²SCAN+U single point, 5 runs (spin-polarised): from 5.2 min (32 atoms, 12 k-points) to 11 min (40 atoms, 16 k-points) on 16 vCPUs (AMD EPYC), summing to 40 min.", "PBEsol+U single point, 4 runs (8 atoms, spin-polarised): from 9 s (48 k-points, light settings) to 18 s (100 k-points) on 4 vCPUs (AMD EPYC), summing to 52 s.", "PBEsol+U single point (8 atoms, 7×7×7 k-mesh, spin-polarised): 19 s on 16 vCPUs (AMD EPYC).", "PBEsol+U search for the lowest filling of the orbitals, 2 runs (8 atoms, 3×3×3 k-mesh, spin-polarised, light settings): 8 to 45 s each on 4 vCPUs (AMD EPYC).", "PBEsol+U relaxation (8 atoms, 100 k-points, spin-polarised, 11 steps): 26 s on 16 vCPUs (AMD EPYC).", "PBEsol+U single point with band energies, 2 runs (8 atoms, 7×7×7 k-mesh, spin-polarised): 16 s (bands at 51 k-points) and 21 s (bands at 261 k-points) on 16 vCPUs (AMD EPYC).", "PBEsol+U DFPT permittivity and Born charges with their ground state (8 atoms, 5×5×5 k-mesh, 6×6×6 k-mesh for the field's response in a reduced basis, 640-point k-mesh for the sum of the electric susceptibility, spin-polarised): 2.0 min on 16 vCPUs (AMD EPYC).", "phono3py, harmonic phonons, after a fit of force constants to given forces (8 atoms, 1,331 q-points): 85 s on 16 vCPUs (Intel Xeon).", "phono3py, phonon Boltzmann transport by relaxation times with three-phonon scattering, after a fit of force constants to given forces (8 atoms, 1,331 q-points): 6.6 min on 16 vCPUs (Intel Xeon).", "Together these used 51 vCPU-hours."]}}